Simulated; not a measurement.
{"formula": "Cu2AuZn3", "space_group": "Cmmm", "property": "plasma frequency and Fermi velocity", "method": {"name": "r²SCAN", "program": "The DFT code and BoltzTraP2 26.3.1", "known_error": "In our tests on 28 metals, its plasma frequencies missed the measured ones by 13% in the median and were mostly too high, most of all in the magnets Fe and FeSn, at 1.7 and 2.6 times the measured."}, "notes": ["BoltzTraP2 interpolated the bands from 1035 irreducible k-points. The sums over the Fermi surface are at 300 K, without spin–orbit coupling. The plasma frequency is Drude's, unscreened. All electrons are taken to have one mean free path λ, which isn't calculated. Correlations that make electrons heavier are left out."], "structure": {"cell": {"a": 3.918, "b": 11.731, "c": 3.545}, "sites": [["Cu", "4i", 0, 0.3294, 0], ["Au", "2a", 0, 0, 0], ["Zn", "2c", 0.5, 0, 0.5], ["Zn", "4j", 0, 0.1739, 0.5]], "relaxed_in": "r²SCAN", "starting_structure": "a calculated one from the Alexandria database"}, "values": {"plasma_frequency_eV": 8.61, "rms_fermi_velocity_1e5_m_per_s": 12.5, "resistivity_times_mean_free_path_1e-16_ohm_m2": 8.55, "lowest_plasma_frequency_eV": 8.46, "highest_plasma_frequency_eV": 8.79, "resistivity_times_mean_free_path_along_best_axis_1e-16_ohm_m2": 8.25, "resistivity_times_mean_free_path_along_worst_axis_1e-16_ohm_m2": 8.86}, "ground_state": {"method": "r²SCAN", "program": "dft", "energy_above_hull_meV_per_atom": 12, "magnetic_order": "none"}, "notes_on_the_results": {"notes": ["The plasma frequency is 8.79 eV along a, 8.56 along c and 8.46 along b, with a root mean square of 8.61. On their own k-mesh, these sums have 0.25 states per eV and atom at the Fermi level.", "The resistivity times λ is 8.25 × 10⁻¹⁶ Ω m² along a, 8.55 along b and 8.86 along c, with a harmonic mean of 8.55."]}, "run_times": {"this_property": ["r²SCAN single point with band energies, 3 runs (6 atoms, 576 k-points): from 15 s (bands at 156 k-points) to 28 s (bands at 320 k-points) on 4 vCPUs (AMD EPYC), summing to 68 s.", "r²SCAN single point with band energies, 2 runs (6 atoms, 576 k-points): 9 s (bands at 399 k-points) and 10 s (bands at 1,035 k-points) on 16 vCPUs (AMD EPYC).", "BoltzTraP2, band interpolation and Boltzmann transport, 3 runs (6 atoms, 4 bands): from 11 s (156 irreducible k-points) to 14 s (1,035 irreducible k-points) on 4 vCPUs (AMD EPYC), summing to 38 s.", "Together these used 12 vCPU-minutes."]}}